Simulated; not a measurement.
{"series": "surface segregation, as the crystal changes (dopant: Ca; its sublattice: cation sites; face: (0001)-2×2 with metal adatoms; cover: none)", "what_changes": "the crystal", "about": "These values are gathered from the members' own records, and the series may have further members that aren't given here. A pair of members is compared in the methods that have both. The methods disagree on it if two put it in opposite orders, each by more than any stated margin, and it's otherwise too close to tell if one is within that margin. Signs are counted likewise. A percentage is null where the mean size is within the margin. Agreement between methods doesn't show that they're right.", "quantities": [{"quantity": "the segregation energy from a deep layer to the lowest site in the outermost layer of the atoms that it replaces, with any cover left in place, in eV", "methods_and_checks": ["Plane-wave PAW DFT on slabs in the DFT code, with no zero-point terms. The structures were relaxed with r²SCAN+rVV10, and any other method is a single point on those. This sort of step missed our check against measurements. Against 6 measured segregation enthalpies on Si(001) and Ge(001), r²SCAN+rVV10 was off by 0.29 eV on average (53% of their mean size), and too low in 4. On the same structures the error was 0.30 eV (53%) in HSE06-D3(BJ), 0.26 eV (47%) in rev-vdW-DF2, 0.28 eV (51%) in RPBE. Of 9 differences over 0.3 eV between those cases, r²SCAN+rVV10 had the right sign in 8, and was off by 0.39 eV (72%) on average. The references are all one laboratory's, from growth that may not have reached equilibrium, and no compound was checked. RPBE has no dispersion term, so can put a state that dispersion binds, as it does a large adsorbed molecule, far too high. The methods' agreement is therefore also counted without it. "], "members": [{"member": "GaN", "note": "Its own record lists a doubt. Its deep reference's carrier lies at the surface, so the value depends on that depth.", "r²SCAN+rVV10": -0.26, "HSE06-D3(BJ)": -0.08, "rev-vdW-DF2": -0.27, "RPBE": -0.4}, {"member": "InN", "note": "Its own record lists a doubt. Its deep reference's carrier lies at the surface, so the value depends on that depth. The program warned of one of its states in rev-vdW-DF2 and RPBE.", "r²SCAN+rVV10": 1.07, "HSE06-D3(BJ)": 1.27, "rev-vdW-DF2": 1.16, "RPBE": 1.27}], "agreement": {"margin": 0.03, "all methods but RPBE": {"on_each_member's_sign": {"agree": 2, "disagree": 0}, "on_each_pair's_order": {"agree": 1, "disagree": 0}}, "all methods": {"on_each_member's_sign": {"agree": 2, "disagree": 0}, "on_each_pair's_order": {"agree": 1, "disagree": 0}}, "HSE06-D3(BJ) against r²SCAN+rVV10": {"on_each_member's_sign": {"agree": 2, "disagree": 0}, "on_each_pair's_order": {"agree": 1, "disagree": 0}, "mean_difference": 0.19, "mean_absolute_difference_as_percent_of_the_mean_size": 28.6, "mean_absolute_difference_in_changes_between_members_as_percent_of_their_mean_size": 1.5}, "rev-vdW-DF2 against r²SCAN+rVV10": {"on_each_member's_sign": {"agree": 2, "disagree": 0}, "on_each_pair's_order": {"agree": 1, "disagree": 0}, "mean_difference": 0.04, "mean_absolute_difference_as_percent_of_the_mean_size": 7.5, "mean_absolute_difference_in_changes_between_members_as_percent_of_their_mean_size": 7.5}, "RPBE against r²SCAN+rVV10": {"on_each_member's_sign": {"agree": 2, "disagree": 0}, "on_each_pair's_order": {"agree": 1, "disagree": 0}, "mean_difference": 0.03, "mean_absolute_difference_as_percent_of_the_mean_size": 25.6, "mean_absolute_difference_in_changes_between_members_as_percent_of_their_mean_size": 25.6}}}, {"quantity": "the segregation energy from a deep layer to the lowest site in the second outermost layer of the atoms that it replaces, with any cover left in place, in eV", "methods_and_checks": ["Plane-wave PAW DFT on slabs in the DFT code, with no zero-point terms. The structures were relaxed with r²SCAN+rVV10, and any other method is a single point on those. This sort of step missed our check against measurements. Against 6 measured segregation enthalpies on Si(001) and Ge(001), r²SCAN+rVV10 was off by 0.29 eV on average (53% of their mean size), and too low in 4. On the same structures the error was 0.30 eV (53%) in HSE06-D3(BJ), 0.26 eV (47%) in rev-vdW-DF2, 0.28 eV (51%) in RPBE. Of 9 differences over 0.3 eV between those cases, r²SCAN+rVV10 had the right sign in 8, and was off by 0.39 eV (72%) on average. The references are all one laboratory's, from growth that may not have reached equilibrium, and no compound was checked. RPBE has no dispersion term, so can put a state that dispersion binds, as it does a large adsorbed molecule, far too high. The methods' agreement is therefore also counted without it. "], "members": [{"member": "GaN", "note": "Its own record lists a doubt. Its deep reference's carrier lies at the surface, so the value depends on that depth.", "r²SCAN+rVV10": -2.04, "HSE06-D3(BJ)": -1.88, "rev-vdW-DF2": -1.85, "RPBE": -1.89}, {"member": "InN", "note": "Its own record lists a doubt. Its deep reference's carrier lies at the surface, so the value depends on that depth. The program warned of one of its states in rev-vdW-DF2 and RPBE.", "r²SCAN+rVV10": -0.9, "HSE06-D3(BJ)": -0.79, "rev-vdW-DF2": -0.79, "RPBE": -0.83}], "agreement": {"margin": 0.03, "all methods but RPBE": {"on_each_member's_sign": {"agree": 2, "disagree": 0}, "on_each_pair's_order": {"agree": 1, "disagree": 0}}, "all methods": {"on_each_member's_sign": {"agree": 2, "disagree": 0}, "on_each_pair's_order": {"agree": 1, "disagree": 0}}, "HSE06-D3(BJ) against r²SCAN+rVV10": {"on_each_member's_sign": {"agree": 2, "disagree": 0}, "on_each_pair's_order": {"agree": 1, "disagree": 0}, "mean_difference": 0.135, "mean_absolute_difference_as_percent_of_the_mean_size": 9.2, "mean_absolute_difference_in_changes_between_members_as_percent_of_their_mean_size": 4.4}, "rev-vdW-DF2 against r²SCAN+rVV10": {"on_each_member's_sign": {"agree": 2, "disagree": 0}, "on_each_pair's_order": {"agree": 1, "disagree": 0}, "mean_difference": 0.15, "mean_absolute_difference_as_percent_of_the_mean_size": 10.2, "mean_absolute_difference_in_changes_between_members_as_percent_of_their_mean_size": 7.0}, "RPBE against r²SCAN+rVV10": {"on_each_member's_sign": {"agree": 2, "disagree": 0}, "on_each_pair's_order": {"agree": 1, "disagree": 0}, "mean_difference": 0.11, "mean_absolute_difference_as_percent_of_the_mean_size": 7.5, "mean_absolute_difference_in_changes_between_members_as_percent_of_their_mean_size": 7.0}}}]}